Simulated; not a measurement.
{"formula": "YNi2In5", "space_group": "Immm", "property": "orbital make-up of the electronic states", "method": {"name": "r²SCAN, with Löwdin's projections of the states", "program": "our DFT code", "known_error": "In our tests on 61 crystals, our DFT code and VASP agreed within 0.05 eV on a centre and 1 point on a share nine times in ten, but another choice of orbitals often changes a share by 10 to 60% of itself, and typically moves a centre by 0.1 eV, or by 0.3 for an early metal's d and 0.7 for a metal's p."}, "notes": ["Our DFT code projects the states on free atoms' orbitals, made orthogonal by Löwdin's method, and our own script averages over energy, so counts and shares are approximate.", "A shell's centre is the mean energy of the middle 80% of its filled states, over all its element's atoms, and its marks are the means around their 10% and 90% points. Its count includes its share of the bonds, so a formally empty shell has one too.", "Energies are from the Fermi level, and states are counted down to −12 eV, or −17 for Y 4d, In 5s and In 5p. A shell may have gaps between its marks, so its centre is a mean and needn't be a level. Weight in a distant band can pull a mark far out, and the centre too.", "Densities of states are of both spins, and are converged to about 5%, except beside narrow peaks and in dips. Those at the Fermi level are averaged over about 0.1 eV, so beside a steep edge they take in its tail.", "The rest of the states lies in shells that aren't named, such as most elements' outer s, or in no orbital, as between the atoms. Most metals' empty p shells aren't projected on, so their neighbours' counts and shares take in part of that weight.", "The d shell of Y is wide enough to take in part of the neighbours' states, so its weight in the filled states and at the Fermi level can be too high.", "These states are calculated without spin–orbit coupling, which would split In 5p."], "values": {"filled_shells": {"Y 4d": {"electrons_per_atom": 1.9, "centre_eV": -2.13, "lower_mark_eV": -5.8, "upper_mark_eV": -0.4}, "Ni 3d": {"electrons_per_atom": 9.0, "centre_eV": -1.84, "lower_mark_eV": -2.8, "upper_mark_eV": -1.0}, "In 5s": {"electrons_per_atom": 1.1, "centre_eV": -6.1, "lower_mark_eV": -9.6, "upper_mark_eV": -2.4}, "In 5p": {"electrons_per_atom": 2.2, "centre_eV": -3.68, "lower_mark_eV": -8.1, "upper_mark_eV": -0.8}}, "states_at_the_fermi_level_per_eV_per_atom": 0.35, "mean_states_per_eV_per_atom_in_ranges_from_the_fermi_level": {"−1.5 to 0 eV": 0.67, "−0.3 to 0 eV": 0.32, "0 to 0.3 eV": 0.4, "0 to 1.5 eV": 0.41}, "shares_at_the_fermi_level_percent": {"In 5p": 37, "Ni 3d": 27, "Y 4d": 19, "In 5s": 9, "the rest": 7}, "states_at_the_fermi_level_per_eV_per_atom_of_its_element": {"Y 4d": 0.54, "Ni 3d": 0.39, "In 5s": 0.053, "In 5p": 0.21}}, "structure": {"cell": {"a": 4.195, "b": 7.743, "c": 10.204}, "sites": [["Y", "2a", 0, 0, 0], ["Ni", "4j", 0.5, 0, 0.2506], ["In", "2d", 0.5, 0, 0.5], ["In", "8l", 0, 0.1969, 0.3447]], "relaxed_in": "r²SCAN", "starting_structure": "a calculated one from the Alexandria database"}, "ground_state": {"method": "r²SCAN", "program": "our DFT code", "energy_above_hull_meV_per_atom": 103, "magnetic_order": "none"}, "notes_on_the_results": {"notes": ["Within 1.5 eV of the Fermi level the density of states, per eV and atom and averaged over about 0.1 eV, is highest (1.42) at the lower end of that range. Within 1.5 eV of the Fermi level it is lowest (0.29) at +0.50 eV."]}, "run_times": {"this_property": ["Our DFT code, r²SCAN single point with density of states (8 atoms, 10×10×10 k-mesh, 18×18×18 k-mesh for the density of states): 61 s on 16 vCPUs (Intel Xeon)."]}}